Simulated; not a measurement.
{"formula": "Ag2HgGeTe2S2", "space_group": "C2", "property": "Bader charges", "method": {"name": "r²SCAN+rVV10, with Bader's analysis of the density", "program": "our DFT code", "known_error": "In our tests on over 100 crystals, our DFT code's and VASP's mean charges of an element differed by 0.01 e in the median, and by about 0.3 e at most, in perchlorates, where our DFT code's match a calculation with all the electrons."}, "notes": ["A Bader charge is not an oxidation state: in a salt it's usually smaller, and in an alloy it also counts how the atoms share the space.", "Our own script averages the atoms' charges, and gives any maximum of the density on a bond between two like atoms of a non-metal or metalloid to those atoms.", "The values leave out spin–orbit coupling.", "The remaining notes are on the crystal's structure and ground state.", "The ground state's two gaps alone don't show whether spin–orbit coupling has inverted the bands.", "r²SCAN+rVV10 puts Cu's and Ag's filled d levels too high, so such a compound's gap is typically 0.6 to 1.1 eV too narrow, and can close.", "With spin–orbit coupling a gap in r²SCAN+rVV10 is usually too narrow, unless the bands are inverted, so it needn't be nearer the real one than the gap without."], "structure": {"cell": {"a": 13.286, "b": 5.929, "c": 5.912, "beta": 114.69}, "sites": [["Ag", "4c", 0.245, 0, 0.3191], ["Hg", "2a", 0, 0.4226, 0], ["Ge", "2b", 0, 0.9197, 0.5], ["Te", "4c", 0.139, 0.1829, 0.8427], ["S", "4c", 0.1063, 0.7268, 0.3582]], "relaxed_in": "r²SCAN+rVV10", "starting_structure": "a calculated one from the Open Quantum Materials Database"}, "values": {"mean_charges_e": {"Ag": 0.31, "Hg": 0.35, "Ge": 0.93, "Te": -0.2, "S": -0.74}, "mean_basin_volumes_Å3": {"Ag": 22.4, "Hg": 27.2, "Ge": 16.8, "Te": 35.6, "S": 25.7}}, "ground_state": {"method": "r²SCAN+rVV10", "program": "our DFT code", "energy_above_hull_meV_per_atom": 47, "magnetic_order": "none"}, "run_times": {"this_property": ["Our DFT code, r²SCAN+rVV10 single point with Bader charges (8 atoms, 200 k-points): 31 s on 4 vCPUs (AMD EPYC)."]}}